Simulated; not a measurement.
{"formula": "Tl2PbNpCl8", "space_group": "P2/m", "property": "Mössbauer parameters", "of": {"nucleus": "237Np"}, "method": {"name": "r²SCAN", "program": "dft", "known_error": "In our tests its isomer shifts missed 6 measured ones by 6 mm/s on average, of a range of 92."}, "notes": ["The parameters are for atoms at rest. They are calculated with harder PAW data than usual. Velocities are for the γ ray of 59.54 keV. They are calculated without the U, on the structure and in the magnetic order that r²SCAN+U gave. The coupling is eQVzz, for the ground level's tabulated quadrupole moment Q of +3886 mb (Stone, IAEA, INDC(NDS)-0833, 2021).", "The isomer shift is against NpAl₂, from the density at the nucleus by a straight line that is fitted to the measured shifts of 6 sites. So few sites, of which only one is in a metal, make the known error itself unsure. The one of Np(VI) was missed by 16 mm/s when it was left out of the fit. We haven't compared this nucleus's calculated couplings with measured ones.", "Spin–orbit coupling is left out, which can move the gradients at and beside Tl, Pb and Np. In our tests it moved some heavy elements' by next to nothing, and Bi's in Bi₂Se₃ by over half.", "The gradients are those of the magnetic state, whose order, uneven filling of the orbitals or slight distortion can give a site a gradient or an asymmetry that the structure's symmetry forbids.", "The remaining notes are on the crystal's structure and ground state.", "The ground state's moments on neptunium are the spins alone, without the orbital moments that spin–orbit coupling brings. The real moments on neptunium, and their order, may be quite different, or they may vanish.", "r²SCAN+U can choose the wrong magnetic order, or give one to a crystal that really has none."], "caution": "The crystal's structure or ground state is in some doubt; see the notes after the results.", "structure": {"cell": {"a": 7.26, "b": 8.675, "c": 6.672, "beta": 93.44}, "sites": [["Tl", "2i", 0, 0.2486, 0], ["Pb", "1g", 0.5, 0, 0.5], ["Np", "1h", 0.5, 0.5, 0.5], ["Cl", "2m", 0.2588, 0, 0.1523], ["Cl", "2n", 0.3099, 0.5, 0.1633], ["Cl", "4o", 0.2884, 0.275, 0.6274]], "relaxed_in": "r²SCAN+U (U = 1 eV on Np)", "starting_structure": "a calculated one from the Alexandria database"}, "values": {"sites": {"Np": {"isomer_shift_mm_per_s": -4, "quadrupole_coupling_mm_per_s": null}}}, "ground_state": {"method": "r²SCAN+U", "program": "dft", "energy_above_hull_meV_per_atom": 62, "magnetic_order": "ferromagnetic", "kind_of_order_is_decided_in_this_method": false}, "notes_on_the_results": {"notes": ["At Np the calculation gives a quadrupole coupling eQVzz of +31.19 mm/s, from Vzz = +15.9 at 87° to its shortest bond (to Cl) and η = 0.59, with Vzz in 10²¹ V/m².", "No quadrupole coupling is given as a value, since the f shell may be partly filled, and this calculation can't be relied on for which of its orbitals are filled.", "No hyperfine field is given, since at Np it usually comes mostly from the 5f electrons' orbital moment, which needs spin–orbit coupling.", "The remaining notes are on the crystal's structure and ground state.", "The magnetic order is undecided, since the lowest states are too close to rank with confidence.", "The gap depends on the order: in r²SCAN+U and on the same k-points, another state, with opposed spins and no net moment, has a gap that is 0.06 eV wider.", "The electrons with a U may settle in several states, and this is the lowest that a search found in this cell."]}, "run_times": {"this_property": ["r²SCAN single point (12 atoms, 24 k-points, spin-polarised): 1.9 min on 4 vCPUs (Intel Xeon).", "r²SCAN single point (12 atoms, 90 k-points, spin-polarised): 48 s on 16 vCPUs (Intel Xeon).", "r²SCAN single point with electric field gradients (12 atoms, 90 k-points, spin-polarised, 800 eV cutoff): 2.5 min on 16 vCPUs (Intel Xeon).", "Together these used 61 vCPU-minutes."]}}